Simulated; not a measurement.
{"step": "HfCpN* + H* → HfN* + CpH*", "abbreviations": {"CpH": "cyclopentadiene, C5H6", "Cp": "cyclopentadienyl, C5H5"}, "face": "HfN(100)", "about": "Part of a network of reactions for the thermal atomic layer deposition of HfN on itself. The slab was cut from the crystal at rev-vdW-DF2's lattice (a = 4.529 Å), and is 6.9 Å thick, with its lowest 50% of atoms held and Hf and N outermost. In rev-vdW-DF2 it had the lowest surface energy of 6 endings with the film's own formula, of 6 low-index faces that aren't polar, each in its smallest cell. In rev-vdW-DF2's tests of this slab with Cl, CO and an adatom, a finer k-mesh than the energies' moved an energy of adsorption by up to 0.02 eV (1.1%), a wider cell (where the site was the same) by 0.01 eV (0.6%), and more held layers by 0.07 eV (3.0%), where the percentages are of those energies' mean size. Its low work function can bring the program's warning of density in the vacuum, but 7.5 Å more vacuum moved the energies of NH₃, NH₂ and Br by at most 0.001 eV (0.1% of their binding). Vibrations are taken on a rigid slab, so by the reduced mass the stretch of a bond to one of its N, other than H's, can be a quarter or more too low.", "method": "Plane-wave PAW DFT in our DFT code. rev-vdW-DF2 made the structures and vibrations, from starts that learned potentials proposed, and r²SCAN+rVV10, optB88-vdW and RPBE are single points on those structures. optB88-vdW is close kin to rev-vdW-DF2, so their agreement shows little, and RPBE has no dispersion, so it binds large fragments too weakly. A star marks what is adsorbed. Each fragment is alone in its cell on a clean face, where a film that grows is crowded and rough. Energies are electronic, with no zero-point energy unless they say so. The slab is Hf40N40, with its lowest 40 atoms held, in a cell of 1.03 nm² by 25 Å, with a dipole correction. Its k-mesh is 2×2 shifted for structures and 3×3 for energies, which are extrapolated from a Gaussian smearing of 0.2 eV. Each energy had a search for lower electronic states. rev-vdW-DF2's also tested for a magnet, and the other methods have spin only where it found one. Wavenumbers are with the slab held still, so by the reduced mass the stretch of a bond to one of its atoms is too low, by up to about half where that atom is much the lighter. Reactants and products are each at their lowest found, and apart, from runs that aren't among those timed here. Atoms count as bonded within 1.22 times the sum of their covalent radii plus 0.1 Å, and hollows of different stacking aren't told apart.", "search": "The learned potential PET-MAD began 64 scans, and refined the lowest. Another learned potential climbed from 32 copies of the lowest tops. DFT tried 1 of the lowest paths, and a lower one may exist. Moves between sites and conformers are taken to be faster than the step. One calculator jumped between all these structures, which is the likely cause of any warning on its trajectory's energy.", "known_errors": ["Against 15 barriers of small molecules on Ru, Rh, Ir and NiAl, derived from measurements (three are those of functionals that match molecular beams, one of them RPBE), the mean absolute error was 0.41 eV (46% of the mean size) in rev-vdW-DF2, 0.50 (55%) in r²SCAN+rVV10, 0.35 (39%) in optB88-vdW and 0.16 (18%) in RPBE. On average rev-vdW-DF2 put the 7 from the gas 0.56 eV (77%) too low, the 5 splittings on the surface 0.29 eV (31%) too low and the 3 recombinations 0.28 eV (22%) too high. In rev-vdW-DF2, 29 differences between them of over 0.2 eV (0.87 on average) were 58% off, and 86% had the right sign. So rev-vdW-DF2 missed our pass mark (0.2 eV and 25%, with differences under 50% off and 85% right in sign). RPBE met it. Trends between faces are barely tested. No measured case had a halogen, a precursor or a large ligand, or was on Mo or a silicide.", "In all 26 whole reactions that were checked against tabulated enthalpies (of metal halides, carbonyls and RuO₄), all four methods put the way from the gaseous precursor to the film too far uphill, by a mean 1.6 to 1.9 eV a molecule (47% to 57% of the mean size). Their spread doesn't show this error, and how it's shared among the steps is unknown.", "A random 162 steps were searched again on PET-MAD alone, about three times as hard and from another seed. In rev-vdW-DF2 its top was over 0.1 eV lower (about 14% of a typical barrier) in 24, and that much higher in 11. Only 10 of the lower ones were converged saddles that lead to the products, and those were at most 0.5 eV lower.", "As a test of the program alone, VASP made r²SCAN+rVV10 single points on the same structures for 1099 steps of smaller fragments without spin. Its barriers differed from our DFT code's by a mean 0.004 eV (0.6% of their mean size), and by at most 0.03."], "outcome": "The top is a saddle that was converged on DFT's forces, with a negative curvature along its mode. DFT relaxations from its two sides gave the structures before and after it. Those could stop at 0.05 eV/Å, so either may be a shelf and no true minimum. It's the highest point of a path of several stages, not all of which DFT followed.", "top_above_the_reactants_eV": {"r²SCAN+rVV10": 2.32, "optB88-vdW": 2.19, "RPBE": 2.33}, "reaction_energy_eV": {"rev-vdW-DF2": 1.13, "r²SCAN+rVV10": 1.21, "optB88-vdW": 1.09, "RPBE": 1.43, "range": "0.34 eV, 28% of their mean size (0.12 eV without RPBE)", "signs": "agree"}, "rates": {"about": "By transition-state theory, at kT/h over the highest in free energy of the top and the two sides, with no tunnelling, diffusion or count of equivalent paths. Where two fragments meet, a constant is per site, and is to be multiplied by both coverages. The adsorbate's atoms vibrate harmonically on a rigid slab, with imaginary modes and those under 50 cm⁻¹ raised to that, which understates the entropy of what is loosely bound.", "°C": [200, 300, 400], "forward": {"rev-vdW-DF2_zero_point_change_to_the_top_eV": -0.06, "rev-vdW-DF2_prefactor_over_the_top_at_300_°C_per_s": "1.9e+12", "log10_rate_constant_per_s": {"rev-vdW-DF2": [-9.4, -5.6, -2.9], "r²SCAN+rVV10": [-11.8, -7.6, -4.6], "optB88-vdW": [-10.4, -6.4, -3.6], "RPBE": [-11.9, -7.6, -4.7], "range": [2.5, 2.0, 1.8], "range_without_RPBE": [2.4, 2.0, 1.7]}}, "backward": {"rev-vdW-DF2_zero_point_change_to_the_top_eV": -0.14, "rev-vdW-DF2_prefactor_over_the_top_at_300_°C_per_s": "1.6e+13", "log10_rate_constant_per_s": {"rev-vdW-DF2": [4.3, 5.9, 7.1], "r²SCAN+rVV10": [2.8, 4.6, 6.0], "optB88-vdW": [2.9, 4.8, 6.1], "RPBE": [5.0, 6.5, 7.6], "range": [2.2, 1.9, 1.6], "range_without_RPBE": [1.5, 1.3, 1.1]}}}, "in_rev-vdW-DF2": {"apart": {"HfCpN*": "Hf to 4 Hf and 1 N; C to 1 Hf; N to 1 Hf", "H*": "H to 1 Hf", "HfN*": "Hf to 4 Hf and 1 N; N to 1 Hf", "CpH*": "C to 1 Hf (×4); H to 1 Hf"}, "along_the_path": {"before": {"eV_against_the_top_on_the_structures_mesh": -1.9, "parting_Hf1–C6_Å": 2.63, "forming_C4–H13_Å": 3.08, "bonded": "Hf to 4 Hf and 1 N; C to 1 Hf; N to 1 Hf; H to 1 Hf"}, "top": {"eV_against_the_top_on_the_structures_mesh": 0.0, "parting_Hf1–C6_Å": 2.44, "forming_C4–H13_Å": 1.53, "bonded": "Hf to 4 Hf and 1 N; C to 1 Hf; N to 1 Hf"}, "after": {"eV_against_the_top_on_the_structures_mesh": -1.11, "parting_Hf1–C6_Å": 2.47, "forming_C4–H13_Å": 1.11, "bonded": "Hf to 4 Hf and 1 N; C to 1 Hf; N to 1 Hf"}}, "at_the_top": {"bonds_to_the_slab_Å": {"Hf1–N(s)": [2.2], "Hf1–Hf(s)": [3.04, 3.15, 3.22, 3.38], "C6–Hf(s)": [2.44], "N12–Hf(s)": [1.94]}, "own_bonds_Å": {"Hf1–C2": 2.64, "Hf1–C4": 2.65, "C2–C4": 1.46, "Hf1–C6": 2.44, "C4–C6": 1.5, "Hf1–C8": 2.46, "C6–C8": 1.47, "Hf1–C10": 2.63, "C2–C10": 1.42, "C8–C10": 1.4, "Hf1–N12": 1.94}, "bader_charge_e": -1.02, "bader_charges_e": {"Hf1": 1.54, "C2": -0.18, "C4": -0.09, "C6": -0.43, "C8": -0.2, "C10": -0.11, "N12": -1.45}, "work_function_eV": {"clean": 2.87, "with_it": 3.77}, "d_band_centre_of_the_bonded_atoms_when_clean_eV": 1.44, "largest_move_of_a_slab_atom_Å": 0.45, "wavenumbers_cm-1": "1294i 59 91 101 126 148 154 162 209 263 291 457 544 640 688 704 715 728 778 803 849 857 869 972 995 1047 1063 1072 1174 1231 1295 1307 1387 1413 2888 2968 3107 3126 3139", "structure_Å": "Hf1 0.00 0.00 2.20; C2 -1.93 -0.44 3.95; H3 -2.00 -1.41 4.44; C4 -2.60 -0.08 2.71; H5 -2.56 -0.89 1.96; C6 -2.07 1.27 2.37; H7 -2.76 2.04 1.99; C8 -1.22 1.71 3.49; H9 -0.85 2.72 3.63; C10 -1.19 0.67 4.44; H11 -0.63 0.70 5.37; N12 1.83 -0.66 2.19; H13 -4.06 0.03 2.27; Hf(s) 1.18 2.22 -0.06; Hf(s) 2.20 -0.90 0.30; Hf(s) -1.92 1.24 -0.07; Hf(s) -0.92 -1.98 -0.07; N(s) 0.10 0.13 0.00"}}, "run_times": ["a search for a fragment's poses with the learned potential PET-MAD (92 atoms): 985 s on 16 vCPUs (Intel Xeon).", "a search for a step's saddles with the learned potential PET-MAD (93 atoms): 2,272 s on 16 vCPUs (Intel Xeon).", "rev-vdW-DF2 search for a saddle and its ends in our DFT code, with the learned potential PET-MAD choosing the steps (93 atoms): 1,778 s on 16 vCPUs (AMD EPYC).", "rev-vdW-DF2 relaxation of a slab in our DFT code (80 atoms): 41 s on 16 vCPUs (AMD EPYC).", "rev-vdW-DF2 single point on a slab in our DFT code, with a search for lower electronic states, 3 runs (80 to 93 atoms): 50 to 868 s each on 16 vCPUs (AMD EPYC, Intel Xeon).", "r²SCAN+rVV10 single point on a slab in our DFT code, with a search for lower electronic states, 2 runs (80 to 93 atoms): 185 to 781 s each on 16 vCPUs (AMD EPYC, Intel Xeon).", "optB88-vdW single point on a slab in our DFT code, with a search for lower electronic states, 2 runs (80 to 93 atoms): 68 to 113 s each on 16 vCPUs (AMD EPYC, Intel Xeon).", "RPBE single point on a slab in our DFT code, with a search for lower electronic states, 2 runs (80 to 93 atoms): 60 to 104 s each on 16 vCPUs (AMD EPYC, Intel Xeon).", "searches for saddles and their ends with a learned potential, and not DFT (93 atoms): 20 s on one shared H100.", "rev-vdW-DF2 force constants of an adsorbate by finite differences in our DFT code, 3 runs (93 atoms): 1,599 to 2,299 s each on 16 vCPUs (Intel Xeon)."]}